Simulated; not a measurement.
{"formula": "Cr3Pd2", "space_group": "C2/m", "property": "Bader charges", "method": {"name": "r²SCAN, with Bader's analysis of the density", "program": "our DFT code", "known_error": "In our tests on over 100 crystals, our DFT code's and VASP's mean charges of an element differed by 0.01 e in the median, and by about 0.3 e at most, in perchlorates, where our DFT code's match a calculation with all the electrons."}, "notes": ["Sites are numbered by element in the order of the structure's list, and are given only where an element's atoms differ by 0.05 e or more.", "A Bader charge is not an oxidation state: in a salt it's usually smaller, and in an alloy it also counts how the atoms share the space.", "Our own script averages the atoms' charges, and gives any maximum of the density on a bond between two like atoms of a non-metal or metalloid to those atoms.", "Electrons between the atoms, as in an electride, count as an atom's unless the density has a maximum there.", "The remaining notes are on the crystal's structure and ground state.", "r²SCAN puts the magnetic metals Cr, Fe and Co too low in energy beside many of their compounds, so one that has been made can seem unstable, most of all where that element is among its competing phases.", "A non-collinear magnetic order, of which none was calculated, may be lower.", "r²SCAN can give a metal moments that are too large, or that the real one lacks, and can choose the wrong order.", "r²SCAN's large moments on Cr made several metals' volumes over 5% too large in our tests."], "structure": {"cell": {"a": 13.393, "b": 4.013, "c": 2.703, "beta": 96.16}, "sites": [["Cr", "2a", 0, 0, 0], ["Cr", "4i", 0.404, 0, 0.3086], ["Pd", "4i", 0.1955, 0, 0.2355]], "relaxed_in": "r²SCAN", "starting_structure": "a calculated one from the Open Quantum Materials Database"}, "values": {"mean_charges_e": {"Cr": 0.4, "Pd": -0.6}, "charges_of_unlike_sites_e": {"Cr1": 0.28, "Cr2": 0.46}, "mean_basin_volumes_Å3": {"Cr": 12.6, "Pd": 17.2}}, "ground_state": {"method": "r²SCAN", "program": "our DFT code", "energy_above_hull_meV_per_atom": 96, "magnetic_order": "antiferromagnetic"}, "notes_on_the_results": {"notes": ["The remaining notes are on the crystal's structure and ground state.", "The crystal's relaxation began in space group I4/mmm with 5 atoms in the primitive cell, and didn't keep that symmetry."]}, "run_times": {"this_property": ["Our DFT code, r²SCAN single point with Bader charges (10 atoms, 576 k-points, spin-polarised): 23 s on 16 vCPUs (AMD EPYC)."]}}